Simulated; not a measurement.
{"formula": "Zr5Fe2Pd", "space_group": "I4/mcm", "property": "magnetic ground state among collinear orders", "method": {"name": "r²SCAN", "program": "dft", "known_error": "On metals of V to Ni other than oxides and halides in our tests, it told rightly whether a magnet has a net moment or is an antiferromagnet in 82 of 96, made strong magnets' net moments 14% too large on average, and gave moments to 13 of 22 that have no magnetic order. Its competing phases and elements may have used any of our builds. Put on one zero, their energies agreed within 0.13 meV per atom in nine of ten, but about one magnetic run in fifty ended in another state."}, "notes": ["The moments are spins alone, and a site's is that within a sphere whose radius is about 0.4 of its atom's shortest bond.", "A label such as Zr2 counts that element's sites, in the structure's order.", "r²SCAN puts the magnetic metals Cr, Fe and Co too low in energy beside many of their compounds, so one that has been made can seem unstable, most of all where that element is among its competing phases.", "Plain r²SCAN's moments in the antiferromagnetic metals that we tested were about right where the measured ones are large, but 1 to 2 μB too high where those are about 2 μB or less. Plain r²SCAN also gives moments, small or large, to many metals that have no magnetic order."], "caution": "Some of these results are doubtful; see the notes after them.", "values": {"magnetic_order": "antiferromagnetic", "kind_of_order_is_decided_in_this_method": true, "net_moment_μB_per_formula_unit": 0.0, "site_moments_μB": {"Zr2": [0.08, -0.08], "Fe": [1.96, -1.96]}, "list_of_orders": [{"order": "spins opposed in none of the Fe–Fe pairs at 2.74 Å, none at 4.03 Å and all at 6.02 Å", "energy_meV_per_magnetic_atom": -22}, {"order": "the ground state's order (spins opposed in none of the Fe–Fe pairs at 2.74 Å, all at 4.03 Å and none at 6.02 Å)", "energy_meV_per_magnetic_atom": -18.6}, {"order": "spins opposed in none of the Fe–Fe pairs at 2.74 Å, half at 4.03 Å and none at 6.02 Å", "energy_meV_per_magnetic_atom": -17.9}, {"order": "parallel spins", "energy_meV_per_magnetic_atom": 0}, {"order": "spins opposed in all of the Fe–Fe pairs at 2.74 Å, half at 4.03 Å and half at 6.02 Å", "energy_meV_per_magnetic_atom": 38}]}, "structure": {"cell": {"a": 7.366, "c": 11.156}, "sites": [["Zr", "4c", 0, 0, 0], ["Zr", "16l", 0.156, 0.656, 0.143], ["Fe", "8h", 0.3665, 0.8665, 0], ["Pd", "4a", 0, 0, 0.25]], "relaxed_in": "r²SCAN", "starting_structure": "a calculated one from the Alexandria database"}, "ground_state": {"method": "r²SCAN", "program": "dft", "energy_above_hull_meV_per_atom": 106}, "notes_on_the_results": {"notes": ["By their coarse meshes of k-points, the list's energies can be several meV off.", "Spins are parallel out to 2.78 Å, and opposed in all of the Fe–Fe pairs at 4.06 Å and in none at 5.75 Å. The spins form (100) layers 1.7 to 2.0 Å apart, two up and two down.", "This is the lowest state found from 16 collinear starts. The list's distances and energies, per Fe, are from rougher runs with fewer k-points, on the structure relaxed from parallel spins. With the two compared states relaxed and with the full k-points, this state lies 25 meV per Fe below parallel spins. The order that is lowest in the list has no final run to set against this one, so the pattern of the opposed spins is in doubt. The list leaves out further states, from +2.7 up."]}}